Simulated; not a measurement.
{"formula": "Ce2NiGa10", "space_group": "I4/mmm", "property": "altermagnetism and spin splitting", "method": {"name": "r²SCAN", "program": "dft", "known_error": "Its classing of a given order agreed with a second analysis for all 137 antiferromagnets in our tests, so it is as sure as the calculated order and structure."}, "notes": ["These values belong to the calculated collinear order, which may well not be the real one, and another order would have others.", "The remaining notes are on the crystal's structure and ground state.", "r²SCAN leaves the 4f electron of trivalent Ce at the Fermi level, which can make an insulator a metal. A partly filled 4f shell has several states in r²SCAN, and a calculation can end in one that is up to 0.1 eV per atom above the lowest.", "r²SCAN can give a metal moments that are too large, or that the real one lacks, and can choose the wrong order."], "caution": "The crystal's structure or ground state is in some doubt; see the notes after the results.", "values": {"is_altermagnet": false, "largest_spin_moment_within_a_sphere_μB": 1.01}, "structure": {"cell": {"a": 4.317, "c": 25.992}, "sites": [["Ce", "4e", 0, 0, 0.1423], ["Ni", "2a", 0, 0, 0], ["Ga", "4d", 0, 0.5, 0.25], ["Ga", "4e", 0, 0, 0.3035], ["Ga", "4e", 0, 0, 0.3963], ["Ga", "8g", 0, 0.5, 0.0487]], "relaxed_in": "r²SCAN", "starting_structure": "a calculated one from the Materials Project"}, "ground_state": {"method": "r²SCAN", "program": "dft", "energy_above_hull_meV_per_atom": 0, "magnetic_order": "antiferromagnetic", "kind_of_order_is_decided_in_this_method": false}, "notes_on_the_results": {"notes": ["In the calculated order, spins are parallel out to 6.11 Å, and opposed in all of the Ce–Ce pairs at 6.38 Å and in all at 7.40 Å. The real crystal's pattern can be another.", "It isn't an altermagnet, since an inversion takes one spin's atoms to the other's, which makes the two spins' bands the same at every k-point. None of the orders that were searched is one.", "The remaining notes are on the crystal's structure and ground state.", "The magnetic order is undecided, since the lowest states are too close to rank with confidence.", "A distortion to a lower symmetry strains the crystal by up to 0.5% and shifts atoms by up to 0.02 Å, which is averaged out in the structure that is given."]}}